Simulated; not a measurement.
{"formula": "Ag2CuZnF6", "space_group": "P2_1/c", "property": "magnetic ground state among collinear orders", "method": {"name": "r²SCAN+U (U = 3 eV on Cu)", "program": "dft", "known_error": "It can choose the wrong order, or give one to a crystal that really has none, and on three antiferromagnets of divalent Cu in our tests, r²SCAN with a U made the strongest coupling 1.3 to 1.9 times the measured one. Its competing phases and elements may have used one too. Put on one zero, their energies agreed within 0.13 meV per atom in nine of ten, but about one magnetic run in fifty ended in another state."}, "notes": ["The moments are spins alone, and a site's is that within a sphere whose radius is about 0.4 of its atom's shortest bond.", "A label such as F1 counts that element's sites, in the structure's order.", "In our tests on five chlorides and bromides, the gap in r²SCAN with a U was up to 1.5 eV too narrow. We have tested no fluoride, whose gap may be several eV too narrow.", "Where Cu is beyond divalent, the gap and the moments can be false: r²SCAN with a U gave both to LaCuO₃, whose films are paramagnetic metals (Wang et al., arXiv:2504.07369, 2025)."], "caution": "Some of these results are doubtful; see the notes after them.", "structure": {"cell": {"a": 5.453, "b": 5.47, "c": 9.904, "beta": 122.85}, "sites": [["Ag", "4e", 0.2413, 0.0334, 0.7495], ["Cu", "2a", 0, 0, 0], ["Zn", "2d", 0.5, 0, 0.5], ["F", "4e", 0.158, 0.2094, 0.4653], ["F", "4e", 0.2541, 0.6948, 0.4637], ["F", "4e", 0.3354, 0.0154, 0.2665]], "relaxed_in": "r²SCAN+U (U = 3 eV on Cu)", "starting_structure": "a calculated one from the Alexandria database"}, "values": {"magnetic_order": "antiferromagnetic", "kind_of_order_is_decided_in_this_method": true, "net_moment_μB_per_formula_unit": 0.0, "site_moments_μB": {"Cu": [0.8, -0.8], "F1": [0.04, -0.04], "F2": [0.04, -0.04]}, "list_of_orders": [{"order": "the ground state's order (spins opposed in all of the Cu–Cu pairs at 5.45 Å, all at 5.47 Å and half at 5.66 Å)", "energy_meV_per_magnetic_atom": -1.3}, {"order": "spins opposed in none of the Cu–Cu pairs at 5.45 Å, all at 5.47 Å and half at 5.66 Å", "energy_meV_per_magnetic_atom": -0.7}, {"order": "spins opposed in all of the Cu–Cu pairs at 5.45 Å, none at 5.47 Å and none at 5.66 Å", "energy_meV_per_magnetic_atom": -0.5}, {"order": "spins opposed in all of the Cu–Cu pairs at 5.45 Å, none at 5.47 Å and half at 5.66 Å", "energy_meV_per_magnetic_atom": -0.4}, {"order": "parallel spins", "energy_meV_per_magnetic_atom": 0}]}, "ground_state": {"method": "r²SCAN+U", "program": "dft", "energy_above_hull_meV_per_atom": 5}, "notes_on_the_results": {"notes": ["By their coarse meshes of k-points, the list's energies can be several meV off.", "Spins are opposed in all of the Cu–Cu pairs at 5.45 Å and in all at 5.47 Å. The spins form alternating (1 1 −1) layers, 3.9 Å apart.", "This is the lowest state found from nine collinear starts. The list's distances and energies, per Cu, are from rougher runs with fewer k-points, on the structure relaxed from parallel spins. With the full k-points, and relaxed only where that promised a gain, this state lies 1.3 meV per Cu below parallel spins. Relaxing this order promised next to no gain, so its structure is the one to which the parallel start relaxed. The list leaves out further states, from −0.4 up.", "The electrons with a U may settle in several states, and this is the lowest that a search found in this cell."]}}